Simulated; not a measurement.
{"formula": "Sc4Ag2In5", "space_group": "P2/m", "property": "orbital make-up of the electronic states", "method": {"name": "r²SCAN, with Löwdin's projections of the states", "program": "our DFT code", "known_error": "In our tests on 61 crystals, our DFT code and VASP agreed within 0.05 eV on a centre and 1 point on a share nine times in ten, but another choice of orbitals often changes a share by 10 to 60% of itself, and typically moves a centre by 0.1 eV, or by 0.3 for an early metal's d and 0.7 for a metal's p."}, "notes": ["Our DFT code projects the states on free atoms' orbitals, made orthogonal by Löwdin's method, and our own script averages over energy, so counts and shares are approximate.", "A shell's centre is the mean energy of the middle 80% of its filled states, over all its element's atoms, and its marks are the means around their 10% and 90% points. Its count includes its share of the bonds, so a formally empty shell has one too.", "Energies are from the Fermi level, and states are counted down to −12 eV, or −17 for Sc 3d, In 5s and In 5p. A shell may have gaps between its marks, so its centre is a mean and needn't be a level. Weight in a distant band can pull a mark far out, and the centre too.", "Densities of states are of both spins, and are converged to about 5%, except beside narrow peaks and in dips. Those at the Fermi level are averaged over about 0.1 eV, so beside a steep edge they take in its tail.", "The rest of the states lies in shells that aren't named, such as most elements' outer s, or in no orbital, as between the atoms. Most metals' empty p shells aren't projected on, so their neighbours' counts and shares take in part of that weight.", "The d shell of Sc is wide enough to take in part of the neighbours' states, so its weight in the filled states and at the Fermi level can be too high.", "These states are calculated without spin–orbit coupling, which would split In 5p."], "caution": "The crystal's structure or ground state is in some doubt; see the notes after the results.", "structure": {"cell": {"a": 7.555, "b": 3.279, "c": 9.744, "beta": 94.7}, "sites": [["Sc", "2m", 0.2373, 0, 0.5604], ["Sc", "2m", 0.3264, 0, 0.1182], ["Ag", "2n", 0.4331, 0.5, 0.3657], ["In", "1b", 0, 0.5, 0], ["In", "2n", 0.0575, 0.5, 0.3109], ["In", "2n", 0.3246, 0.5, 0.8408]], "relaxed_in": "r²SCAN", "starting_structure": "a calculated one from the Alexandria database"}, "values": {"filled_shells": {"Sc 3d": {"electrons_per_atom": 1.8, "centre_eV": -1.59, "lower_mark_eV": -5.2, "upper_mark_eV": -0.2}, "Ag 4d": {"electrons_per_atom": 9.7, "centre_eV": -5.43, "lower_mark_eV": -6.1, "upper_mark_eV": -4.5}, "In 5s": {"electrons_per_atom": 1.2, "centre_eV": -5.72, "lower_mark_eV": -8.3, "upper_mark_eV": -2.3}, "In 5p": {"electrons_per_atom": 2.4, "centre_eV": -2.69, "lower_mark_eV": -6.6, "upper_mark_eV": -0.6}}, "states_at_the_fermi_level_per_eV_per_atom": 0.7, "mean_states_per_eV_per_atom_in_ranges_from_the_fermi_level": {"−1.5 to 0 eV": 0.57, "−0.3 to 0 eV": 0.66, "0 to 0.3 eV": 0.76, "0 to 1.5 eV": 0.68}, "shares_at_the_fermi_level_percent": {"Sc 3d": 64, "In 5p": 22, "In 5s": 2, "Ag 4d": 2, "the rest": 10}, "states_at_the_fermi_level_per_eV_per_atom_of_its_element": {"Sc 3d": 1.24, "Ag 4d": 0.063, "In 5s": 0.035, "In 5p": 0.34}}, "ground_state": {"method": "r²SCAN", "program": "our DFT code", "energy_above_hull_meV_per_atom": 45, "magnetic_order": "antiferromagnetic", "kind_of_order_is_decided_in_this_method": false}, "notes_on_the_results": {"notes": ["Within 1.5 eV of the Fermi level the density of states, per eV and atom and averaged over about 0.1 eV, is highest (0.93) at the upper end of that range. Within 1.5 eV of the Fermi level it is lowest (0.48) at −0.80 eV.", "The remaining notes are on the crystal's structure and ground state.", "The magnetic order is undecided, since the lowest states are too close to rank with confidence. Only some starts reach its moments, and DFT often gives such a metal moments that the real one lacks, so this one's may not be real."]}, "run_times": {"this_property": ["Our DFT code, r²SCAN single point with density of states (22 atoms, 165 k-points, 720-point k-mesh for the density of states, spin-polarised): 19 min on 16 vCPUs (AMD EPYC)."]}}